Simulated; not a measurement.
{"material": "amorphous SiO₂/largely crystalline HfO₂ with an oxide layer of 75% Ta and 25% Ca", "family": "dipole layers between amorphous silica and largely crystalline hafnia", "design": {"dopant": "Ca", "codopant": "Ta", "share": 75}, "added_cations_1e14_per_cm2": {"Ca": 1.81, "Ta": 5.44}, "method": "Learned potentials made this structure. NEP89 quenched the two films, and PET-MAD relaxed them, and then, with every mass set to 25 u, melted the middle of the stack at 5000 K, held it at 3200 K for 4.5 ps, cooled it to 1400 K in 9 ps and then to 100 K, and relaxed it. r²SCAN at 500 eV (PAW, Γ point, dipole correction) then relaxed it for up to 12 steps, towards 0.12 eV/Å. Atoms tagged 0 stayed where the potentials put them, and those tagged 2 moved as one body. The undoped stacks' and crystalline oxides' values were calculated beforehand in the DFT code, with the same PAW files. A threshold shift is the vacuum step of a blank, which is the same stack with a layer of HfO₂, less this stack's.", "check_against_measurements": "This method missed its check: for six elements, differences between mean shifts were 0.32 V off, where 0.25 was allowed and predicting no change gives 0.44. That supports a large change's direction, and not its size. The other quantities are unchecked. No measured shift was compared for Ca.", "limits": "There is no silicon channel, gate metal or fixed charge, and the layer was put at the interface by hand. The potentials have no explicit long-range electrostatics. PET-MAD's energies favour large dipoles more than r²SCAN's do, so it probably exaggerates differences between layers. The slab's free faces can set its gap. The melt's height is fixed by an assumed volume for each oxide, which the added thickness mostly repeats.", "note": "This is one small glass. Its step scatters from glass to glass by 0.6 to 1.2 V, depending on the layer, so only the mean of many is a prediction. A state's shares are as the DFT code divides it among the atoms, and another division would give other shares.", "zero_of_the_shifts": "The blank only adds HfO₂ to HfO₂, which should shift nothing, yet its vacuum step lies 0.26 ± 0.05 V from that of the stack with no layer, for an unknown cause. So the zero of these shifts is unsure by about that much, and those from the blank were mostly more negative than the measured ones.", "threshold_shift_of_all_cells_V": {"mean": -0.268, "standard_error": 0.07, "cells": 128, "mean_from_the_stack_with_no_layer": -0.003}, "r2SCAN": {"vacuum_step_hafnia_less_silica_eV": -0.359, "slab_gap_eV": 3.753, "highest_filled_state_shares": {"Si": 0.0, "O": 0.95, "Hf": 0.04, "Ca": 0.0, "Ta": 0.0}, "lowest_empty_state_shares": {"Si": 0.01, "O": 0.33, "Hf": 0.02, "Ca": 0.0, "Ta": 0.63}, "threshold_shift_V": -1.662, "largest_force_left_eV_per_angstrom": 0.118, "dopants": {"Ca": {"effective_coordination_number": 4.87, "oxygen_bond_angstrom": 2.355, "share_of_its_oxygens_on_Si": 0.09, "share_of_its_oxygens_on_Hf": 0.55}, "Ta": {"effective_coordination_number": 4.9, "oxygen_bond_angstrom": 1.938, "share_of_its_oxygens_on_Si": 0.29, "share_of_its_oxygens_on_Hf": 0.38}}, "Si_O_Si_bridges": 44, "oxygens_on_one_Si": 8, "O_O_bonds": 0}, "structure_from_the_learned_potentials": {"cell_angstrom": [10.5, 10.5, 29.0], "elements": "Si O O Si O O Si O O O O O O O O O O O Si Si O Si O O O O Si Si O O Si O O Si Si O Si O Si Si O O O O Si Si O O O O O O O Si Si O O O Si Si Si O O Si O O O Si O O O Si O Hf Hf O Hf O O O Hf O O Hf O O O O O O Hf Hf Hf O O O O Hf O Hf Hf O O Hf Hf O O Hf O Hf Hf O Hf O Hf O Hf O O O O O Hf O O Hf O O O Hf O O O O O O O O O O O Hf O Hf O O O Ca O O O O Ta Ta O O O Ta O O O Ta Ca Ta O O O Ta O", "tags": "1101100101110010011011110110010001000101000001111001001000110110100010101112221221122122211212112222111212211222211211112211221211212112212211121111111111111111111111111", "positions_angstrom": [[4.064, 10.355, 11.216], [3.242, 6.681, 9.55], [6.627, 9.704, 5.18], [9.352, 2.344, 11.597], [7.71, 6.605, 12.046], [6.718, 4.893, 7.374], [4.509, 2.993, 8.087], [5.899, 2.899, 8.916], [7.6, 8.615, 7.472], [8.689, 10.352, 16.217], [3.474, 4.153, 12.507], [3.978, 9.809, 9.68], [5.556, 5.339, 5.037], [1.045, 4.351, 5.698], [2.612, 0.423, 11.671], [8.348, 3.036, 8.037], [1.243, 9.675, 5.311], [7.313, 4.855, 9.953], [1.864, 6.478, 10.401], [0.204, 8.68, 6.088], [5.243, 5.9, 11.369], [6.848, 0.371, 11.193], [5.528, 1.45, 17.864], [0.904, 7.714, 10.074], [4.457, 6.346, 7.157], [6.957, 10.049, 9.785], [3.912, 5.639, 12.309], [7.862, 9.688, 6.257], [9.864, 2.401, 6.0], [1.186, 5.02, 10.066], [4.021, 10.445, 8.197], [7.293, 3.114, 5.589], [2.915, 6.08, 5.064], [0.807, 3.494, 9.621], [3.371, 5.82, 8.219], [4.822, 3.277, 6.508], [7.117, 3.914, 8.618], [9.842, 3.166, 10.271], [1.555, 5.878, 5.953], [6.748, 6.168, 10.79], [3.652, 4.265, 8.637], [3.831, 10.454, 5.076], [1.917, 5.953, 7.535], [3.85, 1.557, 8.286], [6.113, 4.17, 6.035], [1.289, 0.932, 10.902], [6.776, 7.408, 9.722], [8.245, 5.558, 14.37], [5.299, 0.925, 11.246], [1.891, 1.73, 5.929], [5.171, 9.845, 7.215], [1.77, 2.375, 10.317], [8.015, 0.734, 6.746], [0.844, 2.901, 6.434], [7.917, 6.961, 13.637], [9.223, 9.119, 5.579], [2.683, 10.059, 7.361], [0.941, 3.118, 8.047], [0.156, 8.921, 9.299], [7.578, 8.685, 9.124], [2.395, 0.167, 5.875], [2.465, 6.535, 11.917], [0.107, 1.316, 11.968], [8.362, 2.306, 6.567], [0.727, 10.348, 9.85], [4.749, 7.971, 5.158], [0.517, 7.113, 5.696], [4.431, 6.442, 5.542], [9.106, 8.705, 9.661], [0.293, 8.938, 7.695], [7.983, 1.529, 11.284], [5.069, 9.499, 5.616], [10.437, 9.054, 18.482], [6.46, 2.008, 19.758], [9.188, 0.179, 18.643], [3.726, 9.02, 22.144], [4.843, 7.271, 22.432], [6.208, 0.268, 23.905], [2.234, 6.708, 15.742], [3.724, 5.525, 22.144], [4.841, 0.27, 22.43], [4.085, 6.501, 13.681], [8.015, 1.972, 18.082], [7.507, 9.014, 23.533], [3.726, 2.022, 22.142], [2.457, 7.252, 20.18], [8.976, 5.517, 22.144], [6.252, 2.014, 21.946], [8.651, 0.264, 23.955], [7.64, 3.672, 19.953], [3.891, 7.276, 18.686], [2.258, 9.018, 23.537], [1.377, 5.501, 19.88], [3.402, 3.772, 23.956], [9.609, 4.293, 16.596], [5.164, 3.645, 20.153], [8.651, 3.762, 23.954], [4.841, 3.773, 22.43], [8.656, 7.266, 23.961], [7.503, 2.013, 23.531], [3.923, 0.122, 18.602], [0.468, 5.0, 14.658], [0.033, 1.946, 18.197], [2.255, 2.02, 23.532], [9.121, 7.289, 18.681], [0.959, 3.771, 23.906], [8.978, 9.014, 22.143], [1.35, 9.014, 19.872], [1.81, 3.764, 16.658], [10.095, 7.266, 22.436], [10.091, 3.765, 22.431], [1.006, 9.009, 21.953], [7.506, 5.515, 23.533], [2.455, 0.282, 20.088], [6.56, 8.98, 19.837], [3.407, 7.273, 23.963], [1.331, 1.999, 19.8], [10.379, 7.231, 20.297], [0.04, 5.559, 18.346], [7.663, 0.294, 20.017], [6.254, 9.012, 21.949], [6.214, 7.266, 23.906], [7.143, 1.196, 16.327], [2.356, 3.728, 19.832], [6.209, 3.769, 23.904], [2.255, 5.521, 23.536], [5.104, 0.312, 20.262], [1.002, 2.014, 21.948], [10.35, 3.75, 20.241], [9.141, 3.787, 18.584], [6.253, 5.516, 21.948], [5.163, 5.707, 18.265], [1.004, 5.514, 21.95], [2.679, 1.721, 15.024], [10.388, 0.331, 20.3], [3.402, 0.272, 23.955], [8.975, 2.013, 22.14], [10.045, 7.449, 16.506], [0.964, 7.265, 23.911], [0.96, 0.27, 23.906], [8.022, 5.539, 18.361], [6.474, 5.465, 19.771], [5.114, 7.274, 20.326], [10.092, 0.265, 22.431], [7.625, 7.244, 20.113], [7.729, 2.751, 15.303], [1.035, 8.602, 14.195], [3.788, 3.833, 18.108], [2.717, 8.985, 18.292], [4.366, 9.211, 12.334], [2.469, 5.84, 18.072], [8.945, 8.171, 14.054], [5.644, 9.275, 13.835], [1.384, 1.663, 16.254], [7.976, 8.971, 18.334], [0.062, 2.406, 15.05], [6.512, 7.667, 14.175], [0.937, 5.373, 16.52], [9.247, 3.341, 12.848], [2.632, 1.604, 17.919], [6.018, 0.134, 15.035], [2.726, 7.698, 14.306], [1.817, 3.164, 13.491], [9.201, 3.893, 14.738], [5.195, 8.955, 18.331], [3.96, 8.912, 14.92], [6.918, 9.91, 12.513], [10.051, 8.959, 15.451], [0.776, 10.352, 16.13]]}, "structure_after_r2SCAN": {"cell_angstrom": [10.5, 10.5, 29.0], "elements": "Si O O Si O O Si O O O O O O O O O O O Si Si O Si O O O O Si Si O O Si O O Si Si O Si O Si Si O O O O Si Si O O O O O O O Si Si O O O Si Si Si O O Si O O O Si O O O Si O Hf Hf O Hf O O O Hf O O Hf O O O O O O Hf Hf Hf O O O O Hf O Hf Hf O O Hf Hf O O Hf O Hf Hf O Hf O Hf O Hf O O O O O Hf O O Hf O O O Hf O O O O O O O O O O O Hf O Hf O O O Ca O O O O Ta Ta O O O Ta O O O Ta Ca Ta O O O Ta O", "tags": "1101100101110010011011110110010001000101000001111001001000110110100010101112221221122122211212112222111212211222211211112211221211212112212211121111111111111111111111111", "positions_angstrom": [[4.101, 10.245, 11.236], [3.235, 6.665, 9.558], [6.627, 9.704, 5.18], [9.386, 2.19, 11.472], [7.859, 6.45, 11.987], [6.718, 4.893, 7.374], [4.509, 2.993, 8.087], [5.889, 2.921, 8.93], [7.6, 8.615, 7.472], [9.065, 10.068, 15.964], [3.653, 4.014, 12.167], [3.984, 9.789, 9.669], [5.556, 5.339, 5.037], [1.045, 4.351, 5.698], [2.662, 0.363, 11.692], [8.348, 3.036, 8.037], [1.243, 9.675, 5.311], [7.463, 4.817, 9.912], [1.893, 6.416, 10.449], [0.204, 8.68, 6.088], [5.364, 5.852, 11.161], [6.864, 0.274, 11.14], [5.975, 1.166, 17.553], [0.881, 7.611, 10.094], [4.457, 6.346, 7.157], [6.931, 10.04, 9.686], [4.115, 5.496, 12.146], [7.862, 9.688, 6.257], [9.864, 2.401, 6.0], [1.229, 4.946, 10.128], [4.021, 10.445, 8.197], [7.293, 3.114, 5.589], [2.915, 6.08, 5.064], [0.852, 3.431, 9.629], [3.371, 5.82, 8.219], [4.822, 3.277, 6.508], [7.117, 3.914, 8.618], [9.877, 3.029, 10.168], [1.555, 5.878, 5.953], [6.899, 6.121, 10.725], [3.652, 4.265, 8.637], [3.831, 10.454, 5.076], [1.917, 5.953, 7.535], [3.85, 1.557, 8.286], [6.113, 4.17, 6.035], [1.356, 0.827, 10.862], [6.913, 7.375, 9.694], [8.538, 5.388, 14.292], [5.326, 0.823, 11.297], [1.891, 1.73, 5.929], [5.171, 9.845, 7.215], [1.812, 2.306, 10.33], [8.015, 0.734, 6.746], [0.844, 2.901, 6.434], [8.14, 6.776, 13.566], [9.223, 9.119, 5.579], [2.683, 10.059, 7.361], [0.941, 3.118, 8.047], [0.207, 8.861, 9.3], [7.63, 8.69, 9.108], [2.395, 0.167, 5.875], [2.608, 6.474, 11.936], [0.085, 1.113, 11.829], [8.362, 2.306, 6.567], [0.913, 10.239, 9.777], [4.749, 7.971, 5.158], [0.517, 7.113, 5.696], [4.431, 6.442, 5.542], [9.149, 8.78, 9.671], [0.293, 8.938, 7.695], [7.977, 1.446, 11.211], [5.069, 9.499, 5.616], [10.926, 8.674, 18.13], [6.963, 1.646, 19.45], [9.668, -0.203, 18.307], [4.269, 8.626, 21.789], [5.386, 6.878, 22.078], [6.751, -0.125, 23.55], [2.471, 6.48, 15.403], [4.267, 5.131, 21.79], [5.384, -0.123, 22.075], [4.405, 6.259, 13.535], [8.487, 1.626, 17.813], [8.05, 8.62, 23.179], [4.269, 1.629, 21.788], [3.002, 6.861, 19.812], [9.519, 5.124, 21.79], [6.795, 1.621, 21.592], [9.194, -0.129, 23.601], [8.162, 3.302, 19.688], [4.414, 6.905, 18.312], [2.801, 8.625, 23.183], [1.928, 5.124, 19.542], [3.945, 3.379, 23.602], [10.086, 3.971, 16.358], [5.679, 3.272, 19.811], [9.194, 3.369, 23.6], [5.384, 3.38, 22.076], [9.199, 6.873, 23.607], [8.046, 1.62, 23.176], [4.396, -0.248, 18.245], [0.806, 4.698, 14.354], [0.51, 1.61, 17.848], [2.798, 1.627, 23.178], [9.612, 6.906, 18.364], [1.502, 3.377, 23.552], [9.52, 8.62, 21.789], [1.852, 8.623, 19.509], [2.285, 3.424, 16.244], [10.638, 6.872, 22.081], [10.634, 3.372, 22.076], [1.549, 8.616, 21.599], [8.049, 5.121, 23.179], [2.975, -0.098, 19.734], [7.055, 8.602, 19.484], [3.95, 6.879, 23.609], [1.845, 1.618, 19.439], [10.924, 6.864, 19.95], [0.552, 5.202, 18.053], [8.172, -0.091, 19.678], [6.797, 8.619, 21.595], [6.757, 6.873, 23.552], [7.553, 0.949, 16.088], [2.884, 3.344, 19.432], [6.752, 3.375, 23.55], [2.798, 5.128, 23.182], [5.618, -0.08, 19.896], [1.545, 1.621, 21.594], [10.898, 3.362, 19.911], [9.638, 3.401, 18.318], [6.796, 5.122, 21.594], [5.662, 5.32, 17.922], [1.547, 5.121, 21.596], [3.02, 1.361, 14.641], [10.917, -0.047, 19.931], [3.944, -0.122, 23.6], [9.518, 1.62, 21.786], [10.374, 7.107, 16.191], [1.507, 6.872, 23.557], [1.503, -0.123, 23.551], [8.519, 5.146, 18.056], [6.978, 5.09, 19.434], [5.638, 6.898, 19.955], [10.634, -0.129, 22.077], [8.139, 6.87, 19.788], [8.079, 2.54, 15.117], [1.288, 8.376, 13.859], [4.314, 3.44, 17.709], [3.204, 8.607, 17.934], [4.419, 9.037, 12.276], [2.966, 5.476, 17.665], [9.197, 7.986, 13.834], [5.826, 9.052, 13.759], [1.754, 1.338, 15.912], [8.467, 8.581, 18.004], [0.404, 2.118, 14.759], [6.758, 7.484, 14.141], [1.396, 5.029, 16.235], [9.348, 3.222, 12.678], [3.08, 1.22, 17.542], [6.285, -0.086, 14.887], [2.974, 7.502, 13.995], [2.146, 2.902, 13.257], [9.536, 3.711, 14.537], [5.69, 8.59, 17.961], [4.181, 8.668, 14.799], [7.014, 9.703, 12.349], [10.381, 8.666, 15.211], [1.15, 10.034, 15.859]]}, "run_times": ["melt and quench of 2 cells with the learned potential PET-MAD, 64 runs (169 atoms): 2,121 to 4,996 s each on 4 vCPUs (AMD EPYC, Intel Xeon).", "r²SCAN relaxation, 128 runs (169 atoms): 104 to 1,045 s each on 16 vCPUs (AMD EPYC, Intel Xeon).", "HSE06 single point, 4 runs (169 atoms): 406 to 755 s each on 16 vCPUs (AMD EPYC)."]}